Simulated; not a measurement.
{"formula": "Rb3Nb6SBr17", "space_group": "C2/c", "property": "band gap", "method": {"name": "HSE06, without phonons or spin–orbit coupling, but for the values that name the coupling", "program": "dft", "known_error": "We have no test on such crystals, and in our tests on other compounds of early transition metals HSE06 was usually wider than the measured gap, mostly an edge of absorption, by 0.4 to 1.0 eV."}, "notes": ["HSE06's band edges were sought on its k-mesh, at points where the ground state's bands lie at or near their edges, and where its own levels pointed to a narrower gap. So a place that symmetry doesn't fix is usually taken from those bands, and is only rough.", "Coordinates of k are in the reciprocal axes of the conventional cell."], "structure": {"cell": {"a": 17.019, "b": 18.803, "c": 9.395, "beta": 90.63}, "sites": [["Rb", "4e", 0, 0.0477, 0.25], ["Rb", "8f", 0.2201, 0.4461, 0.1667], ["Nb", "8f", 0.0173, 0.3206, 0.5176], ["Nb", "8f", 0.0739, 0.187, 0.6403], ["Nb", "8f", 0.129, 0.3236, 0.759], ["S", "4e", 0, 0.7228, 0.25], ["Br", "4e", 0, 0.3852, 0.25], ["Br", "8f", 0.0611, 0.4356, 0.8901], ["Br", "8f", 0.0663, 0.1213, 0.8961], ["Br", "8f", 0.0811, 0.2182, 0.3737], ["Br", "8f", 0.1301, 0.2756, 0.0269], ["Br", "8f", 0.1322, 0.0587, 0.5553], ["Br", "8f", 0.1485, 0.3914, 0.5189], ["Br", "8f", 0.2198, 0.2208, 0.6808], ["Br", "8f", 0.2368, 0.1088, 0.1687]], "relaxed_in": "r²SCAN+rVV10", "starting_structure": "a measured one from the Crystallography Open Database"}, "values": {"band_gap_eV": 0.83, "gap_type": "indirect, but nearly direct", "valence_top_at": "zone-boundary point k = (0.5, 0.5, −0.5)", "conduction_bottom_at": "near k = (0.87, 0, −0.22)", "least_direct_gap_eV": 0.85, "least_direct_gap_at": "near k = (0.58, 0, −0.47)", "band_gap_with_spin_orbit_eV": 0.82}, "ground_state": {"method": "r²SCAN+rVV10", "program": "dft", "energy_above_hull_meV_per_atom": 0, "band_gap_eV": 0.54, "magnetic_order": "none"}, "notes_on_the_results": {"notes": ["At their nearest, the two edges' k-points lie 0.28 Å⁻¹ apart.", "The gap with spin–orbit coupling is HSE06's, less the 0.01 eV that the coupling takes from the gap in r²SCAN on this structure."]}, "run_times": {"this_property": ["HSE06 single point with band energies (54 atoms, 4 k-points, bands at 6 k-points): 75 s on 32 vCPUs (AMD EPYC).", "HSE06 single point (54 atoms, 4 k-points): 28 s on 32 vCPUs (Intel Xeon).", "r²SCAN single point, 2 runs (54 atoms): 13 s (8 k-points) and 30 s (30 k-points) on 16 vCPUs (AMD EPYC).", "r²SCAN single point with band energies, 2 runs (54 atoms, 16 k-points): 68 s (bands at 61 k-points) and 69 s (bands at 51 k-points) on 16 vCPUs (AMD EPYC).", "r²SCAN+SOC single point with band energies (54 atoms, 12 k-points, with a search for the band edges over many further k-points): 56 s on 16 vCPUs (AMD EPYC).", "Together these used 2.0 vCPU-hours.", "Of these, the runs added for a study of the band edges with spin–orbit coupling (methods run: r²SCAN, r²SCAN+SOC) used 63 vCPU-minutes.", "A calculation may also rest on runs that weren't added for it."]}}